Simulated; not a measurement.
{"what": "The passage of one Mg atom through monolayer 1H-TaS₂ with no defect.", "series": ["Metals through monolayer 1H-TaS₂ with no defect (the metal changes)", "Mg through openings in monolayer 1H-TaS₂ (the opening changes)", "Mg through sheets with no defect (the sheet changes)"], "method": "Plane-wave PAW DFT in our DFT code, with a smooth cutoff about 330 eV, Gaussian smearing of 0.1 eV, a dipole correction and a search for lower electronic states at each minimum and top. Structures, and every value that names no other method, are from rev-vdW-DF2 on a shifted 2×2 k-mesh, at its own lattice constant. The values of r²SCAN+rVV10, RPBE are single points at those structures, and not their own minima or saddles. RPBE has no dispersion. In our tests r²SCAN+rVV10 made cells of this sheet magnetic with no guest, which is probably false and makes that method's values noisy. Each value under energies includes the change that rev-vdW-DF2 gave on a shifted 4×4 k-mesh. The periodic cell is neutral, with one guest, and the sheet free-standing, with no substrate, metal film or field. Energies are static, with no zero-point or thermal terms, and with collinear spin and no spin–orbit coupling.", "search": "The learned potential PET-MAD-S 1.6 proposed the structures: it dropped the atom on up to ten spots of each face (or of one, where they're alike) and put it at 16 random places in the sheet, all within 2.5 Å of the cell's middle, and relaxed 8 ways through, of which 3 had their minima relaxed in DFT. The minima and tops given here were then relaxed in rev-vdW-DF2, with every atom free and the cell fixed, the tops by a climbing elastic band. The atom was also dropped on any of the usual sites that those lacked in rev-vdW-DF2 itself. The path is the lowest over all those hops, which may be joined through copies by symmetry. Hops that looked far lower than the highest weren't climbed. No path was tried on which the atom stays behind in place of one of the sheet's, so a lower route may exist. The landings and the path were chosen on the coarser k-mesh. In choosing the deepest minimum, one more within 0.15 eV of the lowest was also compared on the finer one.", "lab_check": "The barriers are unchecked, as we found no measured one for a metal's passage through a known opening. Against related measurements, mostly on supported sheets or bulk crystals, r²SCAN+rVV10 missed two of our marks. Taking a top under the free atom's energy plus 0.3 eV as passable, it gave 4 of 5 reported outcomes (3 of them inferred with DFT's help), but not the only one that was blocked, Au at bilayer silica. For K on graphene it gave a binding 46% (0.46 eV) stronger, and a height just over 7% lower, than those on graphite, against marks of 25% and 7%. It met our marks on 6 bond lengths in graphene's holes (1.2% off on average; 4 are EXAFS fits of N-doped carbon powders) and on adatoms' sites and magnetism (5 of 6 right, but not Co's site).", "known_errors": "The search can miss a lower path or minimum. A second one, with other random starts and twice the effort, moved 5 of 58 random cases' barriers by over 0.1 eV: one down by 0.4 eV (53%), and four up by 8 to 14%. Another learned potential led DFT to a barrier over 0.1 eV lower in 2 of 27 (by 4 to 5%), and to such a deeper minimum in 1 of 28 (by 7% of its binding). Cells about twice as large moved 10 barriers by 0.05 eV on average (1.5% of their mean, but 45% of the smallest), and their binding energies by up to 7%, though the cases that depend most on the k-mesh weren't among them. In 4 cases VASP, on the same structures, differed by up to 0.02 eV in the barrier (at most 8%) and up to 0.13 eV in the binding energy (29% of that one).", "definitions": "A minimum counts if the guest has pulled none of the sheet's atoms from its place, or else only where no other was found. A landing is the lowest such one that an atom dropped from that side relaxed into, which can lie within the sheet, or at which the proposed paths stopped at over 2.1 Å from the middle on that side, if the way from there has the same top. A barrier is the path's top over that landing, so it leaves out the energy to get away again afterwards. The binding energy is the free atom's and the empty sheet's, less that of the deepest minimum that counts, which needn't lie on the path. A height is over the sheet's middle plane, as that lies about the atom. The solid metal is hcp Mg.", "empty_sheet": {"cell": "Ta16S32", "unstrained_lattice_constant_A": 3.325, "faces_are_alike": true, "widest_straight_channel_radius_to_the_nuclei_A": 1.92, "cell_moment_muB": {"rev-vdW-DF2": 0.0, "r²SCAN+rVV10": 0.02, "RPBE": 0.05}, "work_function_of_the_upper_face_eV": 6.12}, "free_atom_moment_muB": {"rev-vdW-DF2": 0.0, "r²SCAN+rVV10": 0.0, "RPBE": 0.0}, "energies": {"barrier_from_above_eV": {"rev-vdW-DF2": 4.23, "r²SCAN+rVV10": 4.47, "RPBE": 3.98}, "binding_energy_eV": {"rev-vdW-DF2": 2.5, "r²SCAN+rVV10": 2.67, "RPBE": 2.05}, "top_over_the_free_atom_eV": {"rev-vdW-DF2": 1.73, "r²SCAN+rVV10": 1.8, "RPBE": 1.93}, "deepest_minimum_over_the_solid_metal_eV": {"rev-vdW-DF2": -1.13}, "top_over_the_solid_metal_eV": {"rev-vdW-DF2": 3.1}}, "agreement": {"barrier_from_above": "The 3 functionals span 0.49 eV (12% of rev-vdW-DF2's value), and agree on the sign.", "binding_energy": "The 3 functionals span 0.62 eV (25% of rev-vdW-DF2's value), and agree on the sign.", "top_over_the_free_atom": "The 3 functionals span 0.20 eV (12% of rev-vdW-DF2's value), and agree on the sign."}, "rates": {"about": "log₁₀ of the passages a second of an atom at the upper landing, by Arrhenius's law with an assumed, and not calculated, attempt frequency of 10¹³ per second. It leaves out getting away on the far side, and the atom's leaving by easier ways.", "at_100_C": {"rev-vdW-DF2": -44.1, "r²SCAN+rVV10": -47.4, "RPBE": -40.8, "spread_in_decades": 6.6}, "at_400_C": {"rev-vdW-DF2": -18.7, "r²SCAN+rVV10": -20.5, "RPBE": -16.8, "spread_in_decades": 3.7}}, "landing_from_above": {"height_A": 2.84, "nearest_neighbours_A": {"S": [2.35, 2.35, 2.36]}, "guest_hirshfeld_moment_muB": 0.0, "guest_bader_charge_e": 1.59, "largest_move_of_a_sheet_atom_A": 0.08, "cell_moment_muB": {"rev-vdW-DF2": 0.0, "r²SCAN+rVV10": 0.11, "RPBE": 0.0}, "work_function_of_the_upper_face_eV": 5.07}, "top_of_the_path": {"height_A": 1.71, "nearest_neighbours_A": {"S": [2.25, 2.41, 2.54], "Ta": [2.93]}, "guest_hirshfeld_moment_muB": 0.0, "guest_bader_charge_e": 1.61, "sheet_bonds_opened": ["S–Ta from 2.48 to 3.60 Å", "S–Ta from 2.48 to 4.93 Å", "S–Ta from 2.48 to 3.55 Å", "S–Ta from 2.47 to 4.67 Å"], "sheet_bonds_made": ["S–Ta from 5.31 to 2.90 Å", "S–Ta from 4.15 to 2.36 Å"], "largest_move_of_a_sheet_atom_A": 2.02, "cell_moment_muB": {"rev-vdW-DF2": 0.0, "r²SCAN+rVV10": 0.18, "RPBE": 0.0}, "work_function_of_the_upper_face_eV": 5.49, "energy_of_bending_the_sheet_alone_eV": 5.61}, "path": {"about": "From above to below, in rev-vdW-DF2, without the finer mesh. Energies count from the landing from above, and the images' include the smearing's entropy.", "steps": [{"minimum_eV": 0.0, "height_A": 2.84, "nearest_neighbours_A": {"S": [2.35, 2.35, 2.36]}}, {"hop": "not climbed, as it looked far lower than the highest"}, {"minimum_eV": 0.01, "height_A": 2.96, "nearest_neighbours_A": {"S": [2.39, 2.39, 2.4], "Ta": [3.02]}}, {"hop": "climbed", "top_eV": 4.29, "images_height_A": [2.96, 2.52, 1.71, 0.8, -0.22, -0.81, -2.25, -2.68, -2.96], "images_eV": [0.03, 2.79, 4.3, 4.13, 3.6, 3.4, 2.91, 1.34, 0.03], "images_cell_moment_muB": [0, 0, 0, 0, 0, 0, 0, 0, 0]}, {"minimum_eV": 0.01, "height_A": -2.96, "nearest_neighbours_A": {"S": [2.39, 2.39, 2.4], "Ta": [3.02]}}, {"hop": "not climbed, as it looked far lower than the highest"}, {"minimum_eV": 0.0, "height_A": -2.84, "nearest_neighbours_A": {"S": [2.35, 2.35, 2.36]}}], "higher_paths_tops_eV": [4.33, 4.56]}, "structures": {"about": "Cartesian positions in Å, from rev-vdW-DF2, of the guest and of 24 of the sheet's atoms about its way.", "cell": [[13.302, 0.0, 0.0], [-6.651, 11.52, 0.0], [0.0, 0.0, 17.0]], "empty": ["Ta 0.00 1.92 0.00", "S 1.66 0.96 1.57", "S 1.66 0.96 -1.57", "Ta -1.66 4.79 0.00", "S 0.00 3.84 1.57", "S 0.00 3.84 -1.57", "Ta 1.66 -0.96 0.00", "S 3.32 -1.92 1.56", "S 3.32 -1.92 -1.56", "Ta 3.31 1.92 0.00", "Ta 1.65 4.79 0.00", "S 3.32 3.84 -1.56", "S -4.99 0.96 1.57", "S -4.99 0.96 -1.57", "S -3.33 -1.92 1.57", "S -3.33 -1.92 -1.57", "Ta -3.33 1.92 0.00", "S -1.66 0.96 1.57", "S -1.66 0.96 -1.57", "S -3.32 3.84 1.57", "S -3.32 3.84 -1.57", "Ta -1.67 -0.96 0.00", "S 0.00 -1.92 1.57", "S 0.00 -1.92 -1.57"], "landing_from_above": ["Mg 0.00 0.01 2.85", "Ta 0.00 1.98 -0.01", "S 1.71 0.99 1.58", "S 1.67 0.96 -1.50", "Ta -1.66 4.77 0.00", "S 0.00 3.86 1.58", "S 0.00 3.85 -1.58", "Ta 1.70 -0.99 -0.01", "S 3.33 -1.92 1.58", "S 3.33 -1.92 -1.58", "Ta 3.37 1.97 -0.01", "Ta 1.66 4.77 0.00", "S 3.33 3.85 -1.58", "S -5.01 0.96 1.55", "S -5.00 0.95 -1.56", "S -3.33 -1.92 1.58", "S -3.33 -1.92 -1.58", "Ta -3.37 1.97 -0.01", "S -1.71 0.99 1.57", "S -1.67 0.96 -1.50", "S -3.34 3.86 1.57", "S -3.33 3.85 -1.58", "Ta -1.70 -0.99 -0.01", "S 0.00 -1.98 1.59", "S 0.00 -1.93 -1.52"], "top_of_the_path": ["Mg -0.78 1.80 2.24", "Ta 1.81 2.10 0.88", "S 1.39 0.49 2.49", "S 1.74 0.94 -1.16", "Ta -1.59 4.77 -0.07", "S 0.23 3.88 1.56", "S 0.00 3.83 -1.71", "Ta 1.62 -1.06 0.38", "S 3.41 -1.99 1.67", "S 3.16 -1.89 -1.46", "Ta 3.76 2.28 -1.12", "Ta 1.59 5.00 -0.45", "S 3.38 4.27 -2.25", "S -5.42 0.93 1.59", "S -4.89 0.97 -1.53", "S -3.59 -2.15 1.63", "S -3.27 -1.74 -1.47", "Ta -3.54 1.82 0.32", "S -2.60 0.48 2.37", "S -1.34 1.20 -0.49", "S -3.26 3.86 1.63", "S -3.27 3.68 -1.44", "Ta -1.87 -0.99 0.40", "S -0.14 -2.08 1.81", "S -0.08 -1.72 -1.25"]}, "run_times": ["relaxation with rev-vdW-DF2 in our DFT code (3 atoms): 9 s on 8 vCPUs (AMD EPYC).", "starting structures, relaxed by the learned potential PET-MAD-S 1.6 (48 atoms): 29 s on 4 vCPUs (AMD EPYC).", "rev-vdW-DF2 relaxations in our DFT code, with searches for lower electronic states, 7 runs (48 to 49 atoms): 63 to 206 s each on 16 vCPUs (AMD EPYC, Intel Xeon).", "a search for resting places and paths, by the learned potential PET-MAD-S 1.6 (49 atoms): 524 s on 8 vCPUs (AMD EPYC).", "rev-vdW-DF2 climbing elastic band in our DFT code, with a search for lower electronic states at its top, 4 runs (49 atoms): 389 to 514 s each on 16 vCPUs (AMD EPYC).", "single points in our DFT code, with searches for lower electronic states, by rev-vdW-DF2, r²SCAN+rVV10, RPBE, 5 runs (1 to 49 atoms): 27 to 1,455 s each on 16 vCPUs (AMD EPYC, Intel Xeon 6975P-C).", "single points in our DFT code, with searches for lower electronic states, by rev-vdW-DF2 (48 atoms): 129 s on 16 vCPUs (Intel Xeon).", "rev-vdW-DF2 relaxation of the solid metal in our DFT code (2 atoms): 11 s on 8 vCPUs (Intel Xeon)."]}